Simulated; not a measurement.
{"formula": "CdPuO4", "space_group": "Cmmm", "property": "magnetic ground state among collinear orders", "method": {"name": "r²SCAN+U (U = 1 eV on Pu)", "program": "dft", "known_error": "Our tests don't give its error for the magnetic order of a compound of Np or Pu, and it can choose the wrong order, or give one to a crystal that really has none."}, "notes": ["The moments are spins alone, and a site's is that within a sphere whose radius is about 0.4 of its atom's shortest bond.", "A label such as O1 counts that element's sites, in the structure's order.", "The values with spin–orbit coupling rest on a further run, with no atom moved and the spins started along c. All the others leave it out. A small change in an actinide's spin doesn't show that the coupling matters little.", "The moments on plutonium are the spins alone, without the orbital moment, which opposes the spin and is usually as large or larger. The real moments on plutonium, and their order, may be quite different, or they may vanish."], "caution": "Some of these results are doubtful; see the notes after them.", "values": {"magnetic_order": "antiferromagnetic", "kind_of_order_is_decided_in_this_method": true, "net_moment_μB_per_formula_unit": 0.0, "site_moments_μB": {"Pu": [1.96, -1.96], "O1": [0.13, -0.13], "O2": [0.09, -0.09]}, "with_spin_orbit": {"sizes_of_spin_moments_μB": {"Pu": 1.79}}, "without_it_on_the_same_k_points": {"sizes_of_spin_moments_μB": {"Pu": 1.96}}, "list_of_orders": [{"order": "the ground state's order (spins opposed in none of the Pu–Pu pairs at 3.51 Å, none at 4.86 Å and all at 4.91 Å)", "energy_meV_per_magnetic_atom": -2.0}, {"order": "spins opposed in none of the Pu–Pu pairs at 3.51 Å, half at 4.86 Å and half at 4.91 Å", "energy_meV_per_magnetic_atom": -1.7}, {"order": "spins opposed in none of the Pu–Pu pairs at 3.51 Å, all at 4.86 Å and none at 4.91 Å", "energy_meV_per_magnetic_atom": -1.4}, {"order": "spins opposed in none of the Pu–Pu pairs at 3.51 Å, none at 4.86 Å and half at 4.91 Å", "energy_meV_per_magnetic_atom": -1.0}, {"order": "parallel spins", "energy_meV_per_magnetic_atom": 0}, {"order": "spins opposed in all of the Pu–Pu pairs at 3.51 Å, none at 4.86 Å and all at 4.91 Å", "energy_meV_per_magnetic_atom": 48}]}, "structure": {"cell": {"a": 6.846, "b": 6.97, "c": 3.515}, "sites": [["Cd", "2a", 0, 0, 0], ["Pu", "2c", 0.5, 0, 0.5], ["O", "4h", 0.2237, 0, 0.5], ["O", "4i", 0, 0.3148, 0]], "relaxed_in": "r²SCAN+U (U = 1 eV on Pu)", "starting_structure": "a calculated one, made by putting other elements into a structure from the Materials Project or the Crystallography Open Database and relaxing it with the learned potential PET-OMat"}, "ground_state": {"method": "r²SCAN+U", "program": "dft", "energy_above_hull_meV_per_atom": 65}, "notes_on_the_results": {"notes": ["By their coarse meshes of k-points, the list's energies can be several meV off.", "Spins are parallel out to 3.51 Å, and opposed in half of the Pu–Pu pairs at 4.89 Å and in half at 6.02 Å. The spins form alternating (110) layers, 4.9 Å apart.", "This is the lowest state found from 13 collinear starts. The list's distances and energies, per Pu, are from rougher runs with fewer k-points, on the structure relaxed from parallel spins. With the full k-points, and relaxed only where that promised a gain, this state lies 2.0 meV per Pu below parallel spins. Relaxing this order promised next to no gain, so its structure is the one to which the parallel start relaxed. The list leaves out further states, from −0.1 up.", "An order of the f orbitals strains the crystal by up to 0.6% and shifts atoms by up to 0.07 Å, which is averaged out in the structure that is given.", "The electrons with a U may settle in several states, and this is the lowest that a search found in this cell. The orbitals with a U have less symmetry than the starting structure, and the atoms were free to follow. A run that starts from free atoms' orbitals, with high parallel spins, ends instead in another insulating state. That lies 12 meV per atom above the lowest state that a search of the orbitals finds, with both on a starting guess that a learned potential had relaxed and DFT hadn't."]}}